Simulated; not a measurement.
{"formula": "CaSn2As2", "space_group": "R-3m", "property": "Mössbauer parameters", "of": {"nucleus": "119Sn"}, "method": {"name": "r²SCAN+rVV10", "program": "dft", "known_error": "In our tests its isomer shifts missed 27 measured ones by 0.12 mm/s on average, and its splittings were typically a quarter off, and too large for tin(II)."}, "notes": ["The parameters are for atoms at rest. Velocities are for the γ ray of 23.87 keV. The splitting has the sign of eQVzz, for the excited level's tabulated quadrupole moment Q of −132 mb (Stone, IAEA, INDC(NDS)-0833, 2021).", "The isomer shift is against CaSnO₃ or SnO₂, from the density at the nucleus by a straight line that is fitted to the measured shifts of 27 sites. How well it ranks similar crystals hasn't been tested.", "Spin–orbit coupling is left out, which can move the gradients at and beside Sn. In our tests it moved some heavy elements' by next to nothing, and Bi's in Bi₂Se₃ by over half."], "values": {"sites": {"Sn": {"isomer_shift_mm_per_s": 2.77, "quadrupole_splitting_mm_per_s": 0.58, "Vzz_1e21_V_per_m2": -6.98, "asymmetry": 0, "Vzz_axis": "along c"}}}, "structure": {"cell": {"a": 4.156, "c": 26.005}, "sites": [["Ca", "3a", 0, 0, 0], ["Sn", "6c", 0, 0, 0.2102], ["As", "6c", 0, 0, 0.403]], "relaxed_in": "r²SCAN+rVV10", "starting_structure": "a calculated one, made by putting other elements into a structure from the Materials Project or the Crystallography Open Database and relaxing it with the learned potential PET-OMat"}, "ground_state": {"method": "r²SCAN+rVV10", "program": "dft", "energy_above_hull_meV_per_atom": 0, "magnetic_order": "none"}, "notes_on_the_results": {"notes": ["By Löwdin's projections, Sn's valence shell holds 1.61 s and 2.15 p electrons, of which the p orbital along the axis of Vzz holds 0.79 electrons, and the two across it 0.68 each on average. These counts move charge from anions to cations, so they compare only between sites with like neighbours, and to about 0.03 electron. In our tests an imbalance of under 0.2 electron followed the gradient poorly. In a few test crystals an s electron was worth about +3.6 mm/s of shift, and a p electron −0.4."]}, "run_times": {"this_property": ["r²SCAN+rVV10 single point with electric field gradients (5 atoms, 3,200 k-points): 10 s on 16 vCPUs (AMD EPYC).", "r²SCAN+rVV10 single point with electric field gradients (5 atoms, 1,350 k-points): 16 s on 4 vCPUs (AMD EPYC).", "r²SCAN+rVV10 single point (5 atoms, 722 k-points): 18 s on 4 vCPUs (AMD EPYC).", "Together these used 4.9 vCPU-minutes."]}}